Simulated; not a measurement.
{"formula": "LaB2C2", "space_group": "P4/mbm", "property": "dilute substitutional solute", "of": {"solute": "Sb"}, "method": {"name": "r²SCAN supercell, relaxed in a fixed cell and corrected for its strain", "program": "dft", "known_error": "In pure non-magnetic metals, plain r²SCAN missed 22 measured heats of solution by 0.13 eV on average and up to 0.5, 32 changes of volume by 0.6 Å³ and up to 3.8, with transition metals' the worst, and 18 bindings with a vacancy by 0.07 eV and up to 0.2, and all three heats at saturation were 0.3 to 0.7 eV too high; no compound was checked."}, "notes": ["One atom of Sb took the place of one of La or B or C in a supercell of 80 atoms that repeats every 10.8 Å, and the atoms were relaxed in the fixed cell. Each of three unlike sites was calculated."], "values": {"replaces": "La", "heat_of_solution_from_its_element_eV": 3.93, "chemical_potential_of_the_replaced_atom_for_that_heat_from_its_element_eV": -1.74, "heat_of_solution_at_saturation_eV": 5.26, "change_of_volume_Å3_per_solute_atom": 2.4, "strongest_binding_with_a_neighbouring_vacancy_that_is_not_rare_beside_it_at_that_chemical_potential_eV": 1.59, "that_vacancy_is_of": "B"}, "structure": {"cell": {"a": 5.39, "c": 4}, "sites": [["La", "2a", 0, 0, 0], ["B", "4h", 0.1379, 0.6379, 0.5], ["C", "4h", 0.339, 0.839, 0.5]], "relaxed_in": "r²SCAN", "starting_structure": "a measured one from the Crystallography Open Database"}, "ground_state": {"method": "r²SCAN", "program": "dft", "energy_above_hull_meV_per_atom": 0, "magnetic_order": "none"}, "notes_on_the_results": {"notes": ["Its heat of solution on La is 3.93 eV, counted from rhombohedral Sb (space group R-3m). That is for the growth of the host that favours the solute most, with a chemical potential, counted from the element at 0 K, of −1.74 eV for La, in equilibrium with elemental C and solid LaB₆ from the Materials Project. The heat would be 5.21 eV on B and 5.58 eV on C, in the growth that favours each. So those differences needn't be site preferences. The Sb prefers the site of La to that of B by 1.67 eV where the host is grown poorest in La, the site of B to that of La by 0.07 eV where it is poorest in B, and the site of B to that of La by 0.02 eV where it is poorest in C. At saturation the heat on La is 5.26 eV, with chemical potentials, counted from the elements at 0 K, of −1.33 eV for Sb and −1.74 eV for La, in equilibrium with elemental C, solid LaB₆ from the Materials Project and solid LaSb from the Materials Project. The higher the heat at saturation, the less dissolves.", "With the Sb on La, relaxing moves the nearest atoms: 8 C by 0.11 Å outwards on average; 8 B by 0.04 Å outwards on average. The Sb ends 0.76 Å off the site, and as nearest neighbours has 4 C at 2.53 to 2.96 Å and 4 B at 2.55 to 2.75 Å. By the cell's stress and the host's bulk modulus, each atom of Sb would swell the crystal by 2.4 Å³, or 21% of a mean atom's volume. This state has no moments, and no run started with one on the solute.", "On B the Sb would change the volume by +20.4 Å³, ends 0.51 Å off the site, and has 3 C at 2.08 Å and 1 B at 2.47 Å. On C it would change the volume by +23.4 Å³, and has 3 B at 2.15 to 2.21 Å.", "Its binding energy with a vacancy of B at 2.89 Å is 1.59 eV, so they attract. There the Sb, which is on La, moves 1.07 Å towards the empty site, which is 37% of the way. With other neighbours it is 1.04 eV for C at 2.84 Å, 0.30 eV for La at 3.81 Å and −0.09 eV for La at 4.00 Å. Each is counted from the solute and the vacancy in cells of their own, with every cell corrected for its strain. With the vacancy of B at 2.89 Å, the Sb has gone 37% of the way to that site, and the pair might part more easily by leaving it there. A lone vacancy takes 1.73 eV on La, 2.67 eV on B and 2.95 eV on C, in the growth for which the heat of solution is given. The vacancies' order may differ at other chemical potentials. No other form of a vacancy was sought, such as one in which another element's atom has moved in or two neighbours have bonded, and that can be much cheaper. A vacancy of B is rare on its own, as it takes over 0.3 eV more than the cheapest. But at its best place beside the Sb it's cheaper than any lone vacancy, and no other there is over 0.3 eV cheaper still, so its binding counts. Any other kind that takes over 0.3 eV more than the cheapest is rare, and its binding doesn't count.", "No site between the atoms was calculated. Each cell was relaxed again after the Sb, or a lone vacancy's neighbour, had been pushed 0.3 Å off its place, so that no symmetry could hold it. That lowered the cell's energy by 0.42 eV for the lone Sb on La, 1.74 eV for the lone Sb on B, 0.61 eV for the lone Sb on C, 0.31 eV for the pair with a vacancy of La at 4.00 Å and 0.44 eV for the lone vacancy of C, and the results above are for those forms. A lower form may still have been missed. Zero-point motion and the entropy of vibrations are left out."]}, "run_times": {"this_property": ["Choice of a supercell: 3 s on 16 vCPUs (AMD EPYC).", "r²SCAN single point, 3 runs (10 atoms, 1,600 k-points): 20 to 29 s each on 4 vCPUs, summing to 72 s.", "r²SCAN single point, 10 runs (200 k-points): from 51 s (80 atoms) to 5.0 min (79 atoms) on 16 vCPUs, summing to 25 min.", "r²SCAN relaxation in a fixed cell, 20 runs (16 k-points): from 14 s (80 atoms, 4 steps) to 70 s (79 atoms, 10 steps) on 16 vCPUs (AMD EPYC), summing to 11 min.", "r²SCAN relaxation in a fixed cell, 15 runs (16 k-points): from 44 s to 5.7 min (both of those: 80 atoms, 4 steps) on 16 vCPUs (Intel Xeon), summing to 35 min.", "r²SCAN single point, 5 runs (200 k-points): from 4.0 min to 6.2 min (both of those: 80 atoms) on 16 vCPUs (Intel Xeon), summing to 26 min.", "Together these used 26 vCPU-hours.", "Its runs, timed or not, include those on the perfect crystal, but not any shared ones behind its elements' energies and its competing phases."]}}